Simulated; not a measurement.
{"material": "amorphous Ge₁₀Se₈₀Te₁₀", "nominal_atomic_percent": {"Ge": 10.0, "Se": 80.0, "Te": 10.0}, "how_its_cells_were_made": "A learned potential (a NEP) cooled 6 melts of about 100 atoms (starting temperature 1200 K) at 0.7 K/ps, under 0.3 GPa, and another, PET-MAD, annealed them. VASP, in r²SCAN+rVV10 without spin, then relaxed each glass's atoms and volume at 0 K. The melts were cooled under a load, which was chosen to bring six trial glasses near their measured densities. So fast a quench leaves more disorder than a real glass has, and the composition may really crystallise or unmix.", "cells": 6, "density": {"method": "The volume that VASP's r²SCAN+rVV10 gave after the learned potential's quench.", "known_error": "It was about 4% under the measured density in 32 chalcogenide glasses and films.", "g_per_cm3": 4.34}, "thermal_conductivity": {"method": "Calculated by the harmonic theory of Allen and Feldman, in r²SCAN+rVV10 without spin, by our plane-wave PAW DFT code. That relaxed each cell's atoms again at its volume, to 0.003 eV/Å, and found its force constants by perturbation theory, at 300 eV and Γ. They were interpolated to 4×4×4 wavevectors, with the long-ranged forces of the Born charges. Those forces are left out in cell 3, where the filled and empty levels at that k-point, which may be a defect's, lie within 0.5 eV, and the levels there are smeared by 0.05 eV. A mode's diffusivity sums its couplings to the others by the heat flux, and we gave that sum's delta function a Gaussian's standard deviation of 0.34 to 0.35 meV, which is four spacings of the lower half of the modes. The modes have Bose–Einstein statistics, and the structure is frozen at every temperature. Anharmonicity, the long free paths of sound waves, any electrons' heat and a film's interfaces are left out.", "known_error": "It usually reads low, and it failed its check on changes. For about 35 chalcogenide glasses and films at room temperature, it gave a median of about 0.75 of the measured value, and 0.6 to 1.15 for eight in ten. Most bulk selenides read about 0.7, as did Ge₂Sb₂Te₅, the best-measured film, while one laboratory's films and two Te-rich glasses mostly read high. It followed the changes among bulk Ge–Ga–Se glasses, but among like tellurides it did worse than assuming none. Other temperatures are unchecked, and many such glasses soften or crystallise below 600 K.", "numerical_tests": "In tests on about ten chalcogenide cells, another k-point moved the value at 300 K by up to 4%, and the recommended 500 eV by about 1% at most. Leaving out the Born charges' forces lowered it by 2 to 6%. VASP's force constants, with our own sum, gave 7% more in one cell. Twice the atoms moved GeSe₂'s by −1 ± 3%.", "cautions": ["Some of these results are doubtful; see the notes after them."], "at_300_k_w_per_m_k": 0.128, "its_standard_error_over_the_cells": 0.002, "by_cell_at_300_k_w_per_m_k": {"1": 0.127, "2": 0.126, "3": 0.125, "4": 0.128, "5": 0.128, "6": 0.135}, "thermal_diffusivity_at_300_k_mm2_per_s": 0.103, "by_temperature_w_per_m_k": {"100 K": 0.119, "150 K": 0.124, "200 K": 0.126, "250 K": 0.127, "300 K": 0.128, "400 K": 0.129, "500 K": 0.129, "600 K": 0.129}, "notes_on_the_results": {"cautions": ["In cells 1 and 6, some interpolated modes away from Γ are imaginary, and are left out.", "Cell 2: It had an imaginary mode of 2.8 cm⁻¹ at Γ, and was pushed along that and relaxed again."]}}, "minimum_thermal_conductivity": {"method": "Cahill and Pohl's formula, for comparison, with the speeds of sound from Voigt's averages of VASP's r²SCAN+rVV10 elastic constants. For those a learned potential proposed how the ions follow a strain.", "known_error": "It reads high. For about 35 chalcogenides, the value at 300 K was a median 1.3 times the measured one, and 1.1 to 2.1 for eight in ten. Such cells' Young's moduli average about 14% under the measured ones, so the speeds are probably a little low.", "longitudinal_and_transverse_speeds_km_per_s": [1.96, 1.03], "at_300_k_w_per_m_k": 0.22, "at_high_temperature_w_per_m_k": 0.22}, "thermodynamics": {"method": "Our harmonic sums over the same r²SCAN+rVV10 modes of our DFT code, at constant volume.", "known_error": "They weren't checked against measurements. They leave out anharmonicity, expansion, the glass transition and the configurational entropy.", "heat_capacity_j_per_g_k": {"100 K": 0.217, "150 K": 0.253, "200 K": 0.271, "250 K": 0.28, "300 K": 0.286, "400 K": 0.292, "500 K": 0.295, "600 K": 0.296}, "vibrational_entropy_at_300_k_j_per_k_and_mole_of_atoms": 44.0, "zero_point_energy_mev_per_atom": 24.7}, "vibrations": {"method": "Our sums over the same harmonic r²SCAN+rVV10 modes and Allen–Feldman diffusivities of our DFT code, with the cells pooled. A participation ratio is 1 where all atoms share a mode's energy equally.", "known_error": "They weren't checked against measurements. In four cells of various glasses, VASP's wavenumbers agreed within about 5 cm⁻¹ (root mean square). So small a cell describes the lowest band poorly, and overstates a localised mode's participation ratio.", "columns": ["per cent of the modes", "their mean diffusivity in mm²/s", "per cent of the conductivity at 300 K", "their mean participation ratio at Γ", "per cent of the infrared intensity at Γ, by the Born charges of cells 1, 2, 4, 5 and 6"], "by_wavenumber_per_cm": {"0 to 20": [3.9, 0.393, 15.6, 0.42, 0.7], "20 to 40": [11.1, 0.24, 27.0, 0.47, 1.8], "40 to 60": [12.0, 0.178, 21.6, 0.46, 3.6], "60 to 80": [10.9, 0.13, 14.3, 0.43, 4.3], "80 to 100": [10.1, 0.097, 9.8, 0.39, 5.7], "100 to 120": [9.1, 0.063, 5.7, 0.33, 6.2], "120 to 140": [5.6, 0.036, 2.0, 0.22, 4.1], "140 to 160": [1.5, 0.012, 0.2, 0.09, 2.7], "160 to 180": [1.5, 0.014, 0.2, 0.06, 5.3], "180 to 200": [4.8, 0.009, 0.4, 0.08, 6.2], "200 to 220": [4.0, 0.01, 0.4, 0.07, 6.4], "220 to 240": [5.3, 0.01, 0.5, 0.08, 7.1], "240 to 260": [7.3, 0.017, 1.1, 0.12, 16.7], "260 to 280": [7.4, 0.014, 0.9, 0.11, 14.5], "280 to 300": [4.1, 0.008, 0.3, 0.07, 10.4], "300 to 320": [1.3, 0.006, 0.1, 0.05, 4.3]}}, "dielectric_response": {"method": "Perturbation theory in r²SCAN+rVV10 by our DFT code, on one shifted k-point, with the ions' part from the harmonic modes at Γ. One soft mode can dominate that part in a cell, so these are medians over cells 1, 2, 4, 5 and 6.", "known_error": "These weren't checked against measurements, and defect levels in a quenched cell's gap can inflate them. In 99 chalcogenide cells the electronic constant was a median 6% above that of a method in VASP, and the static one 9%. In cells 2, 4 and 6, the program warned that the k-points may be too few for this response.", "electronic_dielectric_constant": 8.04, "static_dielectric_constant": 11.8, "mean_born_charges_e": {"Ge": 2.46, "Se": -0.39, "Te": 0.76}}, "run_times": ["r²SCAN+rVV10 relaxation, perturbation theory with a field and Allen–Feldman sums in our DFT code, 5 runs (100 atoms): 1,182 to 2,685 s each on 16 vCPUs (AMD EPYC).", "r²SCAN+rVV10 relaxation, perturbation theory and Allen–Feldman sums in our DFT code (100 atoms): 1,153 s on 16 vCPUs (AMD EPYC)."]}